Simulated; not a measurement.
{"material": "monolayer α-In₂Se₃ (octahedral In down) on Cu(111)", "family": "contacts to monolayer semiconductors", "design": {"channel": "octa-down-In2Se3", "contact": "Cu", "face": null}, "system": "monolayer α-In₂Se₃ (octahedral In down) on Cu(111)", "channel": "α-In₂Se₃ (octahedral In down)", "contact": "Cu", "contact_structure": "fcc", "contact_face": "(111)", "method": "One unstrained sheet on a slab of the contact, relaxed in r²SCAN+rVV10 by our DFT code, with 0.1 eV of Gaussian smearing, from a structure that the learned potential PET-MAD had chosen and relaxed. The free sheet's HSE06 band edges, with spin–orbit shifts from r²SCAN in VASP, are placed by the electrostatic potential at the sheet's innermost atoms. The values are the cells' weighted mean.", "check_against_measurements": {"summary": "Against published spectra of 18 monolayers on clean conductors (such as those of Bruix et al.), hole barriers were 0.20 eV off (root mean square, and 0.64 at worst), and the change from one channel to another 0.13 eV off, while three monolayer transistors' electron barriers (Xing et al. and Liu et al.) were 0.16 to 0.63 eV under the calculated ones. The change from one contact to another is much less sure: in those spectra it was 0.23 eV off, no better than predicting no change (0.20), and in devices, mostly of thicker flakes that were calculated as one sheet, it was 0.34 eV off against 0.42, a gain that rests on one laboratory's series, with only 5 of 14 large calculated changes measured at half their size or more. One more measured contact gave no result, as its relaxation didn't settle. A later comparison, with one spectrum each of MoSSe, WSSe, PtTe₂, phosphorene, arsenene and PbI₂ (such as that of Sakano et al.), was worse: their hole barriers were 0.38 eV off (0.73 for phosphorene), and a change of channel 0.41 eV, against 0.73 for predicting none. Beyond those, only the dichalcogenides of Mo and W, PtSe₂, InSe and GaSe were compared. The other properties, the metallic compounds and most of the other contacts weren't.", "properties": {"electron barrier": {"bar": "missed, with an error of 0.23 eV in a change of contact in spectra, against 0.20 for predicting no change, though it met the bar in devices and, over all the spectra, for a change of channel", "least_change_taken_as_resolved": "0.45 eV"}, "hole barrier": {"bar": "missed, with an error of 0.23 eV in a change of contact in spectra, against 0.20 for predicting no change, though it met the bar in devices and, over all the spectra, for a change of channel", "least_change_taken_as_resolved": "0.45 eV"}}, "failed": {"a barrier's change between two contacts, against spectra": "an error in a change of 0.23 eV, against a bar of 0.40 and 0.20 for predicting no change, though it beat that against devices"}}, "limits": "This is an ideal, clean and static contact to an undoped sheet, unlike a metal that is evaporated straight onto one. The free sheet's edges are moved rigidly, which leaves out the contact's screening of the gap and the mixing of their states. Barriers read from transistors can be far lower. Only pure Fe, Co and Ni have spin, and no charge density wave is looked for, though a contact's free top layer can relax into one. The sheet can shift one thin slab's work function by up to about 0.3 eV.", "notes": ["its edges are moved with the potential at its middle, so once carriers enter a band that lies on one side, the barriers can be off by about 0.3 eV"], "caution": "Some of these results are doubtful; see the notes after them.", "definitions": "The electron barrier is the sheet's conduction edge less the Fermi level, and the hole barrier the Fermi level less its valence edge. The spacing is between the two facing planes of atoms. The work of separation parts the two without letting either relax.", "free_sheet": {"structure": "α", "lattice_A": [4.028, 4.028], "ionisation_energy_eV": 6.893, "electron_affinity_eV": 5.355}, "values": {"electron_barrier_eV": -0.468, "hole_barrier_eV": 2.006, "work_function_of_slab_underside_eV": 5.077, "vacuum_level_change_on_adding_sheet_eV": -1.104, "rigid_work_of_separation_J_per_m2": 1.234, "spacing_between_outer_planes_A": 2.208}, "cells": [{"contact_thickness": "5 planes", "contact_strains": [-0.029, -0.029], "area_A2": 98.35, "weight": 0.5, "values": {"electron_barrier_eV": -0.463, "hole_barrier_eV": 2.001, "work_function_of_slab_underside_eV": 5.072, "vacuum_level_change_on_adding_sheet_eV": -1.094, "rigid_work_of_separation_J_per_m2": 1.232, "spacing_between_outer_planes_A": 2.199}, "largest_force_eV_per_A": 0.02, "structure_from_learned_potential": {"cell_A": [[-2.014, 10.465, 0.0], [-8.056, -6.976, 0.0], [0.0, 0.0, 31.525]], "symbols": ["Se", "In", "Se", "In", "Se", "Se", "In", "Se", "In", "Se", "Se", "In", "Se", "In", "Se", "Se", "In", "Se", "In", "Se", "Se", "In", "Se", "In", "Se", "Se", "In", "Se", "In", "Se", "Se", "In", "Se", "In", "Se", "Cu", "Cu", "Cu", "Cu", "Cu", "Cu", "Cu", "Cu", "Cu", "Cu", "Cu", "Cu", "Cu", "Cu", "Cu", "Cu", "Cu", "Cu", "Cu", "Cu", "Cu", "Cu", "Cu", "Cu", "Cu", "Cu", "Cu", "Cu", "Cu", "Cu", "Cu", "Cu", "Cu", "Cu", "Cu", "Cu", "Cu", "Cu", "Cu", "Cu", "Cu", "Cu", "Cu", "Cu", "Cu", "Cu", "Cu", "Cu", "Cu", "Cu", "Cu", "Cu", "Cu", "Cu", "Cu", "Cu", "Cu", "Cu", "Cu", "Cu", "Cu", "Cu", "Cu", "Cu", "Cu", "Cu", "Cu", "Cu", "Cu", "Cu", "Cu", "Cu", "Cu", "Cu", "Cu", "Cu", "Cu", "Cu", "Cu", "Cu", "Cu", "Cu", "Cu", "Cu", "Cu", "Cu", "Cu", "Cu", "Cu", "Cu", "Cu", "Cu", "Cu", "Cu", "Cu"], "positions_A": [[-15.997, 0.117, 24.494], [-15.995, 2.424, 23.217], [-16.016, 2.409, 20.664], [-14.019, 1.18, 19.078], [-16.09, 0.092, 17.55], [-17.998, 3.583, 24.473], [-18.023, 5.919, 23.273], [-17.952, 5.896, 20.719], [-15.92, 4.734, 19.008], [-18.017, 3.663, 17.495], [-14.0, 3.584, 24.49], [-13.979, 5.917, 23.279], [-13.981, 5.918, 20.712], [-11.98, 4.701, 19.208], [-13.872, 3.468, 17.519], [-16.001, 7.069, 24.502], [-16.0, 9.402, 23.29], [-15.992, 9.367, 20.718], [-13.995, 8.228, 19.073], [-16.062, 7.195, 17.528], [-9.953, 3.585, 24.525], [-9.96, 5.91, 23.304], [-9.977, 5.95, 20.746], [-7.974, 4.767, 19.179], [-9.961, 3.597, 17.752], [-11.972, 7.079, 24.519], [-11.976, 9.401, 23.282], [-12.009, 9.408, 20.713], [-10.038, 8.279, 19.053], [-12.079, 6.942, 17.561], [-13.985, 10.559, 24.523], [-13.984, 12.889, 23.307], [-14.025, 12.833, 20.748], [-11.942, 11.745, 19.178], [-13.871, 10.544, 17.537], [-7.508, -4.589, 15.356], [-5.178, -3.856, 15.331], [-6.98, -2.208, 15.371], [-8.807, -0.564, 15.333], [-4.665, -1.45, 15.373], [-6.476, 0.182, 15.356], [-8.28, 1.821, 15.368], [-2.343, -0.711, 15.373], [-4.145, 0.942, 15.327], [-5.934, 2.565, 15.343], [-7.73, 4.207, 15.348], [-0.0, 0.001, 15.375], [-1.793, 1.674, 15.346], [-3.589, 3.315, 15.386], [-5.409, 4.952, 15.368], [-1.261, 4.051, 15.336], [-3.08, 5.706, 15.375], [-4.887, 7.348, 15.343], [-2.566, 8.082, 15.353], [-0.424, 1.346, 13.275], [-6.148, -4.896, 13.275], [-7.95, -3.243, 13.275], [-1.696, 5.385, 13.275], [-5.618, -2.509, 13.275], [-7.42, -0.857, 13.275], [-9.222, 0.796, 13.275], [-3.286, -1.775, 13.275], [-5.088, -0.122, 13.275], [-6.89, 1.53, 13.275], [-8.692, 3.182, 13.275], [-2.968, 9.424, 13.275], [-2.756, 0.612, 13.275], [-4.558, 2.264, 13.275], [-6.36, 3.917, 13.275], [-2.226, 2.999, 13.275], [-4.028, 4.651, 13.275], [-5.83, 6.303, 13.275], [-3.498, 7.038, 13.275], [-1.378, 0.306, 11.185], [-7.102, -5.936, 11.185], [-0.848, 2.693, 11.185], [-2.65, 4.345, 11.185], [-6.572, -3.549, 11.185], [-8.374, -1.897, 11.185], [-2.12, 6.732, 11.185], [-4.24, -2.815, 11.185], [-6.042, -1.163, 11.185], [-7.844, 0.49, 11.185], [-9.646, 2.142, 11.185], [-3.922, 8.384, 11.185], [-3.71, -0.428, 11.185], [-5.512, 1.224, 11.185], [-7.314, 2.876, 11.185], [-3.18, 1.958, 11.185], [-4.982, 3.611, 11.185], [-6.784, 5.263, 11.185], [-4.452, 5.997, 11.185], [-2.332, -0.734, 9.09], [0.0, 0.0, 9.09], [-1.802, 1.652, 9.09], [-3.604, 3.305, 9.09], [-7.526, -4.59, 9.09], [-1.272, 4.039, 9.09], [-3.074, 5.691, 9.09], [-5.194, -3.855, 9.09], [-6.996, -2.203, 9.09], [-8.798, -0.551, 9.09], [-2.544, 8.078, 9.09], [-4.876, 7.344, 9.09], [-4.664, -1.469, 9.09], [-6.466, 0.184, 9.09], [-8.268, 1.836, 9.09], [-4.134, 0.918, 9.09], [-5.936, 2.57, 9.09], [-7.738, 4.223, 9.09], [-5.406, 4.957, 9.09], [-3.286, -1.775, 7.0], [-2.968, 9.424, 7.0], [-2.756, 0.612, 7.0], [-4.558, 2.264, 7.0], [-0.424, 1.346, 7.0], [-2.226, 2.999, 7.0], [-4.028, 4.651, 7.0], [-6.148, -4.896, 7.0], [-7.95, -3.243, 7.0], [-1.696, 5.385, 7.0], [-3.498, 7.038, 7.0], [-5.83, 6.303, 7.0], [-5.618, -2.509, 7.0], [-7.42, -0.857, 7.0], [-9.222, 0.796, 7.0], [-5.088, -0.122, 7.0], [-6.89, 1.53, 7.0], [-8.692, 3.182, 7.0], [-6.36, 3.917, 7.0]]}, "structure_after_dft": {"cell_A": [[-2.014, 10.465, 0.0], [-8.056, -6.976, 0.0], [0.0, 0.0, 31.525]], "symbols": ["Se", "In", "Se", "In", "Se", "Se", "In", "Se", "In", "Se", "Se", "In", "Se", "In", "Se", "Se", "In", "Se", "In", "Se", "Se", "In", "Se", "In", "Se", "Se", "In", "Se", "In", "Se", "Se", "In", "Se", "In", "Se", "Cu", "Cu", "Cu", "Cu", "Cu", "Cu", "Cu", "Cu", "Cu", "Cu", "Cu", "Cu", "Cu", "Cu", "Cu", "Cu", "Cu", "Cu", "Cu", "Cu", "Cu", "Cu", "Cu", "Cu", "Cu", "Cu", "Cu", "Cu", "Cu", "Cu", "Cu", "Cu", "Cu", "Cu", "Cu", "Cu", "Cu", "Cu", "Cu", "Cu", "Cu", "Cu", "Cu", "Cu", "Cu", "Cu", "Cu", "Cu", "Cu", "Cu", "Cu", "Cu", "Cu", "Cu", "Cu", "Cu", "Cu", "Cu", "Cu", "Cu", "Cu", "Cu", "Cu", "Cu", "Cu", "Cu", "Cu", "Cu", "Cu", "Cu", "Cu", "Cu", "Cu", "Cu", "Cu", "Cu", "Cu", "Cu", "Cu", "Cu", "Cu", "Cu", "Cu", "Cu", "Cu", "Cu", "Cu", "Cu", "Cu", "Cu", "Cu", "Cu", "Cu", "Cu", "Cu"], "positions_A": [[-16.007, 0.108, 24.476], [-15.997, 2.421, 23.208], [-16.014, 2.407, 20.664], [-14.01, 1.189, 19.063], [-16.08, 0.084, 17.547], [-18.0, 3.59, 24.462], [-18.021, 5.922, 23.254], [-17.978, 5.902, 20.704], [-15.952, 4.742, 19.029], [-18.018, 3.625, 17.508], [-13.992, 3.578, 24.47], [-13.973, 5.914, 23.26], [-13.989, 5.912, 20.702], [-11.996, 4.701, 19.173], [-13.915, 3.5, 17.533], [-15.998, 7.064, 24.486], [-16.003, 9.397, 23.266], [-16.002, 9.368, 20.703], [-14.002, 8.222, 19.067], [-16.063, 7.164, 17.523], [-9.956, 3.586, 24.512], [-9.961, 5.904, 23.272], [-9.989, 5.93, 20.72], [-7.972, 4.764, 19.155], [-9.968, 3.589, 17.703], [-11.964, 7.08, 24.501], [-11.974, 9.404, 23.263], [-12.012, 9.4, 20.703], [-10.024, 8.263, 19.069], [-12.055, 6.963, 17.56], [-13.992, 10.568, 24.495], [-13.976, 12.892, 23.268], [-14.014, 12.834, 20.715], [-11.947, 11.723, 19.144], [-13.896, 10.536, 17.525], [-7.514, -4.592, 15.359], [-5.182, -3.864, 15.342], [-6.986, -2.206, 15.368], [-8.809, -0.558, 15.344], [-4.664, -1.461, 15.362], [-6.469, 0.18, 15.366], [-8.274, 1.828, 15.366], [-2.337, -0.722, 15.372], [-4.136, 0.935, 15.338], [-5.932, 2.56, 15.35], [-7.732, 4.21, 15.348], [0.002, 0.002, 15.363], [-1.793, 1.663, 15.346], [-3.592, 3.31, 15.378], [-5.403, 4.952, 15.374], [-1.26, 4.047, 15.344], [-3.078, 5.698, 15.372], [-4.888, 7.348, 15.348], [-2.557, 8.083, 15.356], [-0.424, 1.346, 13.276], [-6.148, -4.896, 13.276], [-7.95, -3.243, 13.276], [-1.696, 5.385, 13.276], [-5.618, -2.509, 13.276], [-7.42, -0.857, 13.276], [-9.222, 0.796, 13.276], [-3.286, -1.775, 13.276], [-5.088, -0.122, 13.276], [-6.89, 1.53, 13.276], [-8.692, 3.182, 13.276], [-2.968, 9.424, 13.276], [-2.756, 0.612, 13.276], [-4.558, 2.264, 13.276], [-6.36, 3.917, 13.276], [-2.226, 2.999, 13.276], [-4.028, 4.651, 13.276], [-5.83, 6.303, 13.276], [-3.498, 7.038, 13.276], [-1.378, 0.306, 11.186], [-7.102, -5.936, 11.186], [-0.848, 2.693, 11.186], [-2.65, 4.345, 11.186], [-6.572, -3.549, 11.186], [-8.374, -1.897, 11.186], [-2.12, 6.732, 11.186], [-4.24, -2.815, 11.186], [-6.042, -1.163, 11.186], [-7.844, 0.49, 11.186], [-9.646, 2.142, 11.186], [-3.922, 8.384, 11.186], [-3.71, -0.428, 11.186], [-5.512, 1.224, 11.186], [-7.314, 2.876, 11.186], [-3.18, 1.958, 11.186], [-4.982, 3.611, 11.186], [-6.784, 5.263, 11.186], [-4.452, 5.997, 11.186], [-2.332, -0.734, 9.098], [0.0, 0.0, 9.098], [-1.802, 1.652, 9.098], [-3.604, 3.305, 9.098], [-7.526, -4.59, 9.098], [-1.272, 4.039, 9.098], [-3.074, 5.691, 9.098], [-5.194, -3.855, 9.098], [-6.996, -2.203, 9.098], [-8.798, -0.551, 9.098], [-2.544, 8.078, 9.098], [-4.876, 7.344, 9.098], [-4.664, -1.469, 9.098], [-6.466, 0.184, 9.098], [-8.268, 1.836, 9.098], [-4.134, 0.918, 9.098], [-5.936, 2.57, 9.098], [-7.738, 4.223, 9.098], [-5.406, 4.957, 9.098], [-3.286, -1.775, 7.011], [-2.968, 9.424, 7.011], [-2.756, 0.612, 7.011], [-4.558, 2.264, 7.011], [-0.424, 1.346, 7.011], [-2.226, 2.999, 7.011], [-4.028, 4.651, 7.011], [-6.148, -4.896, 7.011], [-7.95, -3.243, 7.011], [-1.696, 5.385, 7.011], [-3.498, 7.038, 7.011], [-5.83, 6.303, 7.011], [-5.618, -2.509, 7.011], [-7.42, -0.857, 7.011], [-9.222, 0.796, 7.011], [-5.088, -0.122, 7.011], [-6.89, 1.53, 7.011], [-8.692, 3.182, 7.011], [-6.36, 3.917, 7.011]]}}, {"contact_thickness": "6 planes", "contact_strains": [-0.029, -0.029], "area_A2": 98.35, "weight": 0.5, "values": {"electron_barrier_eV": -0.472, "hole_barrier_eV": 2.01, "work_function_of_slab_underside_eV": 5.083, "vacuum_level_change_on_adding_sheet_eV": -1.114, "rigid_work_of_separation_J_per_m2": 1.236, "spacing_between_outer_planes_A": 2.216}, "largest_force_eV_per_A": 0.029, "structure_from_learned_potential": {"cell_A": [[-2.014, 10.465, 0.0], [-8.056, -6.976, 0.0], [0.0, 0.0, 33.623]], "symbols": ["Se", "In", "Se", "In", "Se", "Se", "In", "Se", "In", "Se", "Se", "In", "Se", "In", "Se", "Se", "In", "Se", "In", "Se", "Se", "In", "Se", "In", "Se", "Se", "In", "Se", "In", "Se", "Se", "In", "Se", "In", "Se", "Cu", "Cu", "Cu", "Cu", "Cu", "Cu", "Cu", "Cu", "Cu", "Cu", "Cu", "Cu", "Cu", "Cu", "Cu", "Cu", "Cu", "Cu", "Cu", "Cu", "Cu", "Cu", "Cu", "Cu", "Cu", "Cu", "Cu", "Cu", "Cu", "Cu", "Cu", "Cu", "Cu", "Cu", "Cu", "Cu", "Cu", "Cu", "Cu", "Cu", "Cu", "Cu", "Cu", "Cu", "Cu", "Cu", "Cu", "Cu", "Cu", "Cu", "Cu", "Cu", "Cu", "Cu", "Cu", "Cu", "Cu", "Cu", "Cu", "Cu", "Cu", "Cu", "Cu", "Cu", "Cu", "Cu", "Cu", "Cu", "Cu", "Cu", "Cu", "Cu", "Cu", "Cu", "Cu", "Cu", "Cu", "Cu", "Cu", "Cu", "Cu", "Cu", "Cu", "Cu", "Cu", "Cu", "Cu", "Cu", "Cu", "Cu", "Cu", "Cu", "Cu", "Cu", "Cu", "Cu", "Cu", "Cu", "Cu", "Cu", "Cu", "Cu", "Cu", "Cu", "Cu", "Cu", "Cu", "Cu", "Cu", "Cu", "Cu", "Cu", "Cu", "Cu"], "positions_A": [[-15.989, 0.119, 26.593], [-15.987, 2.426, 25.318], [-16.01, 2.411, 22.766], [-14.011, 1.184, 21.181], [-16.081, 0.098, 19.656], [-17.99, 3.587, 26.572], [-18.015, 5.922, 25.371], [-17.94, 5.902, 22.819], [-15.91, 4.736, 21.111], [-18.01, 3.663, 19.598], [-13.993, 3.587, 26.59], [-13.971, 5.92, 25.379], [-13.971, 5.921, 22.814], [-11.97, 4.703, 21.31], [-13.863, 3.472, 19.622], [-15.993, 7.072, 26.6], [-15.992, 9.405, 25.39], [-15.982, 9.37, 22.819], [-13.986, 8.232, 21.176], [-16.053, 7.195, 19.632], [-9.945, 3.588, 26.623], [-9.952, 5.914, 25.403], [-9.968, 5.954, 22.847], [-7.964, 4.774, 21.28], [-9.952, 3.603, 19.854], [-11.963, 7.082, 26.618], [-11.967, 9.404, 25.382], [-12.002, 9.416, 22.814], [-10.033, 8.283, 21.157], [-12.069, 6.947, 19.667], [-13.976, 10.562, 26.621], [-13.976, 12.892, 25.407], [-14.016, 12.836, 22.849], [-11.931, 11.753, 21.28], [-13.864, 10.55, 19.64], [-7.508, -4.59, 17.458], [-5.178, -3.857, 17.435], [-6.98, -2.208, 17.474], [-8.806, -0.563, 17.435], [-4.664, -1.451, 17.474], [-6.475, 0.182, 17.458], [-8.279, 1.821, 17.47], [-2.342, -0.71, 17.475], [-4.144, 0.942, 17.43], [-5.933, 2.565, 17.446], [-7.729, 4.207, 17.449], [0.0, 0.0, 17.477], [-1.792, 1.674, 17.448], [-3.589, 3.314, 17.487], [-5.409, 4.952, 17.472], [-1.26, 4.052, 17.44], [-3.08, 5.706, 17.478], [-4.886, 7.348, 17.445], [-2.566, 8.082, 17.457], [-0.424, 1.346, 15.377], [-6.148, -4.896, 15.377], [-7.95, -3.243, 15.377], [-1.696, 5.385, 15.377], [-5.618, -2.509, 15.377], [-7.42, -0.857, 15.377], [-9.222, 0.796, 15.377], [-3.286, -1.775, 15.377], [-5.088, -0.122, 15.377], [-6.89, 1.53, 15.377], [-8.692, 3.182, 15.377], [-2.968, 9.424, 15.377], [-2.756, 0.612, 15.377], [-4.558, 2.264, 15.377], [-6.36, 3.917, 15.377], [-2.226, 2.999, 15.377], [-4.028, 4.651, 15.377], [-5.83, 6.303, 15.377], [-3.498, 7.038, 15.377], [-1.378, 0.306, 13.286], [-7.102, -5.936, 13.286], [-0.848, 2.693, 13.286], [-2.65, 4.345, 13.286], [-6.572, -3.549, 13.286], [-8.374, -1.897, 13.286], [-2.12, 6.732, 13.286], [-4.24, -2.815, 13.286], [-6.042, -1.163, 13.286], [-7.844, 0.49, 13.286], [-9.646, 2.142, 13.286], [-3.922, 8.384, 13.286], [-3.71, -0.428, 13.286], [-5.512, 1.224, 13.286], [-7.314, 2.876, 13.286], [-3.18, 1.958, 13.286], [-4.982, 3.611, 13.286], [-6.784, 5.263, 13.286], [-4.452, 5.997, 13.286], [-2.332, -0.734, 11.185], [0.0, 0.0, 11.185], [-1.802, 1.652, 11.185], [-3.604, 3.305, 11.185], [-7.526, -4.59, 11.185], [-1.272, 4.039, 11.185], [-3.074, 5.691, 11.185], [-5.194, -3.855, 11.185], [-6.996, -2.203, 11.185], [-8.798, -0.551, 11.185], [-2.544, 8.078, 11.185], [-4.876, 7.344, 11.185], [-4.664, -1.469, 11.185], [-6.466, 0.184, 11.185], [-8.268, 1.836, 11.185], [-4.134, 0.918, 11.185], [-5.936, 2.57, 11.185], [-7.738, 4.223, 11.185], [-5.406, 4.957, 11.185], [-3.286, -1.775, 9.09], [-2.968, 9.424, 9.09], [-2.756, 0.612, 9.09], [-4.558, 2.264, 9.09], [-0.424, 1.346, 9.09], [-2.226, 2.999, 9.09], [-4.028, 4.651, 9.09], [-6.148, -4.896, 9.09], [-7.95, -3.243, 9.09], [-1.696, 5.385, 9.09], [-3.498, 7.038, 9.09], [-5.83, 6.303, 9.09], [-5.618, -2.509, 9.09], [-7.42, -0.857, 9.09], [-9.222, 0.796, 9.09], [-5.088, -0.122, 9.09], [-6.89, 1.53, 9.09], [-8.692, 3.182, 9.09], [-6.36, 3.917, 9.09], [-4.24, -2.815, 7.0], [-3.922, 8.384, 7.0], [-3.71, -0.428, 7.0], [-5.512, 1.224, 7.0], [-1.378, 0.306, 7.0], [-3.18, 1.958, 7.0], [-4.982, 3.611, 7.0], [-7.102, -5.936, 7.0], [-0.848, 2.693, 7.0], [-2.65, 4.345, 7.0], [-4.452, 5.997, 7.0], [-6.784, 5.263, 7.0], [-6.572, -3.549, 7.0], [-8.374, -1.897, 7.0], [-2.12, 6.732, 7.0], [-6.042, -1.163, 7.0], [-7.844, 0.49, 7.0], [-9.646, 2.142, 7.0], [-7.314, 2.876, 7.0]]}, "structure_after_dft": {"cell_A": [[-2.014, 10.465, 0.0], [-8.056, -6.976, 0.0], [0.0, 0.0, 33.623]], "symbols": ["Se", "In", "Se", "In", "Se", "Se", "In", "Se", "In", "Se", "Se", "In", "Se", "In", "Se", "Se", "In", "Se", "In", "Se", "Se", "In", "Se", "In", "Se", "Se", "In", "Se", "In", "Se", "Se", "In", "Se", "In", "Se", "Cu", "Cu", "Cu", "Cu", "Cu", "Cu", "Cu", "Cu", "Cu", "Cu", "Cu", "Cu", "Cu", "Cu", "Cu", "Cu", "Cu", "Cu", "Cu", "Cu", "Cu", "Cu", "Cu", "Cu", "Cu", "Cu", "Cu", "Cu", "Cu", "Cu", "Cu", "Cu", "Cu", "Cu", "Cu", "Cu", "Cu", "Cu", "Cu", "Cu", "Cu", "Cu", "Cu", "Cu", "Cu", "Cu", "Cu", "Cu", "Cu", "Cu", "Cu", "Cu", "Cu", "Cu", "Cu", "Cu", "Cu", "Cu", "Cu", "Cu", "Cu", "Cu", "Cu", "Cu", "Cu", "Cu", "Cu", "Cu", "Cu", "Cu", "Cu", "Cu", "Cu", "Cu", "Cu", "Cu", "Cu", "Cu", "Cu", "Cu", "Cu", "Cu", "Cu", "Cu", "Cu", "Cu", "Cu", "Cu", "Cu", "Cu", "Cu", "Cu", "Cu", "Cu", "Cu", "Cu", "Cu", "Cu", "Cu", "Cu", "Cu", "Cu", "Cu", "Cu", "Cu", "Cu", "Cu", "Cu", "Cu", "Cu", "Cu", "Cu", "Cu", "Cu"], "positions_A": [[-15.997, 0.107, 26.58], [-15.988, 2.426, 25.328], [-16.002, 2.4, 22.781], [-13.984, 1.202, 21.175], [-16.048, 0.097, 19.664], [-17.995, 3.593, 26.57], [-18.011, 5.924, 25.363], [-17.976, 5.916, 22.806], [-15.958, 4.747, 21.189], [-17.993, 3.618, 19.625], [-13.98, 3.584, 26.579], [-13.964, 5.919, 25.373], [-13.97, 5.923, 22.812], [-11.992, 4.702, 21.259], [-13.935, 3.529, 19.658], [-15.99, 7.069, 26.593], [-15.993, 9.4, 25.368], [-15.99, 9.372, 22.802], [-13.989, 8.231, 21.167], [-16.038, 7.142, 19.637], [-9.949, 3.592, 26.614], [-9.95, 5.909, 25.368], [-9.979, 5.923, 22.813], [-7.954, 4.776, 21.237], [-9.956, 3.594, 19.8], [-11.949, 7.087, 26.603], [-11.969, 9.41, 25.365], [-11.998, 9.409, 22.803], [-10.01, 8.255, 21.181], [-12.034, 6.98, 19.672], [-13.985, 10.573, 26.598], [-13.968, 12.897, 25.368], [-13.992, 12.841, 22.812], [-11.93, 11.724, 21.229], [-13.895, 10.547, 19.63], [-7.516, -4.592, 17.449], [-5.184, -3.863, 17.443], [-6.987, -2.208, 17.462], [-8.807, -0.556, 17.446], [-4.665, -1.462, 17.453], [-6.47, 0.18, 17.462], [-8.274, 1.828, 17.462], [-2.34, -0.721, 17.474], [-4.136, 0.932, 17.438], [-5.933, 2.563, 17.447], [-7.734, 4.211, 17.442], [0.001, 0.002, 17.459], [-1.794, 1.663, 17.439], [-3.59, 3.311, 17.466], [-5.406, 4.95, 17.473], [-1.262, 4.046, 17.442], [-3.079, 5.7, 17.464], [-4.887, 7.347, 17.445], [-2.557, 8.082, 17.452], [-0.424, 1.346, 15.374], [-6.148, -4.896, 15.374], [-7.95, -3.243, 15.374], [-1.696, 5.385, 15.374], [-5.618, -2.509, 15.374], [-7.42, -0.857, 15.374], [-9.222, 0.796, 15.374], [-3.286, -1.775, 15.374], [-5.088, -0.122, 15.374], [-6.89, 1.53, 15.374], [-8.692, 3.182, 15.374], [-2.968, 9.424, 15.374], [-2.756, 0.612, 15.374], [-4.558, 2.264, 15.374], [-6.36, 3.917, 15.374], [-2.226, 2.999, 15.374], [-4.028, 4.651, 15.374], [-5.83, 6.303, 15.374], [-3.498, 7.038, 15.374], [-1.378, 0.306, 13.282], [-7.102, -5.936, 13.282], [-0.848, 2.693, 13.282], [-2.65, 4.345, 13.282], [-6.572, -3.549, 13.282], [-8.374, -1.897, 13.282], [-2.12, 6.732, 13.282], [-4.24, -2.815, 13.282], [-6.042, -1.163, 13.282], [-7.844, 0.49, 13.282], [-9.646, 2.142, 13.282], [-3.922, 8.384, 13.282], [-3.71, -0.428, 13.282], [-5.512, 1.224, 13.282], [-7.314, 2.876, 13.282], [-3.18, 1.958, 13.282], [-4.982, 3.611, 13.282], [-6.784, 5.263, 13.282], [-4.452, 5.997, 13.282], [-2.332, -0.734, 11.188], [0.0, 0.0, 11.188], [-1.802, 1.652, 11.188], [-3.604, 3.305, 11.188], [-7.526, -4.59, 11.188], [-1.272, 4.039, 11.188], [-3.074, 5.691, 11.188], [-5.194, -3.855, 11.188], [-6.996, -2.203, 11.188], [-8.798, -0.551, 11.188], [-2.544, 8.078, 11.188], [-4.876, 7.344, 11.188], [-4.664, -1.469, 11.188], [-6.466, 0.184, 11.188], [-8.268, 1.836, 11.188], [-4.134, 0.918, 11.188], [-5.936, 2.57, 11.188], [-7.738, 4.223, 11.188], [-5.406, 4.957, 11.188], [-3.286, -1.775, 9.1], [-2.968, 9.424, 9.1], [-2.756, 0.612, 9.1], [-4.558, 2.264, 9.1], [-0.424, 1.346, 9.1], [-2.226, 2.999, 9.1], [-4.028, 4.651, 9.1], [-6.148, -4.896, 9.1], [-7.95, -3.243, 9.1], [-1.696, 5.385, 9.1], [-3.498, 7.038, 9.1], [-5.83, 6.303, 9.1], [-5.618, -2.509, 9.1], [-7.42, -0.857, 9.1], [-9.222, 0.796, 9.1], [-5.088, -0.122, 9.1], [-6.89, 1.53, 9.1], [-8.692, 3.182, 9.1], [-6.36, 3.917, 9.1], [-4.24, -2.815, 7.014], [-3.922, 8.384, 7.014], [-3.71, -0.428, 7.014], [-5.512, 1.224, 7.014], [-1.378, 0.306, 7.014], [-3.18, 1.958, 7.014], [-4.982, 3.611, 7.014], [-7.102, -5.936, 7.014], [-0.848, 2.693, 7.014], [-2.65, 4.345, 7.014], [-4.452, 5.997, 7.014], [-6.784, 5.263, 7.014], [-6.572, -3.549, 7.014], [-8.374, -1.897, 7.014], [-2.12, 6.732, 7.014], [-6.042, -1.163, 7.014], [-7.844, 0.49, 7.014], [-9.646, 2.142, 7.014], [-7.314, 2.876, 7.014]]}}], "notes_on_the_results": {"notes": ["the sheet is polar, so its ionisation energy and affinity are those of the side that faces the contact; on the free sheet's far side the vacuum level differs from that side's by −1.36 eV, in r²SCAN", "in the slab's own method the sheet's conduction edge lies at −0.60 eV from the Fermi level, so with 0.1 eV of smearing electrons enter that band and hold the Fermi level there; the electron barrier uses HSE06's edge with its spin–orbit shift, which lies at +0.13 eV from that one", "the sheet is chemically bound, by over 1 J/m², so mixed states may lie in its gap, and the barriers only say where the free sheet's edges would lie"]}, "run_times": ["starting structure from the learned potential PET-MAD, 2 runs (130 to 149 atoms): 85 to 87 s each on 16 vCPUs (AMD EPYC).", "r²SCAN+rVV10 relaxation in our DFT code, 2 runs (130 to 149 atoms): 442 to 833 s each on 60 vCPUs (AMD EPYC).", "r²SCAN+rVV10 single point in our DFT code, 2 runs (130 to 149 atoms): 320 to 457 s each on 60 vCPUs (AMD EPYC).", "r²SCAN+rVV10 single points on the whole and its two parts in our DFT code, 2 runs (130 to 149 atoms): 223 to 306 s each on 60 vCPUs (AMD EPYC)."]}